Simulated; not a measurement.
{"formula": "CaMgSc4S8", "space_group": "R3m", "property": "dielectric response", "method": {"name": "r²SCAN perturbation theory, at 0 K", "program": "dft", "known_error": "In our tests against measurements, in r²SCAN, electronic permittivities over 5, in transition metals' compounds, were typically 16% too high (12 crystals), and static ones under 20 in those compounds were 13% off (10, mostly measured at room temperature)."}, "notes": ["The indices and the reflectance, at normal incidence, hold well below the gap and above the vibrations, and the polarisability is by Clausius and Mossotti's relation. A single permittivity is a mean over directions, and the single index and the reflectance follow from the mean electronic permittivity. The principal indices are listed lowest first, and the birefringence is their spread.", "Tensors have x along a and y in the plane of a and b, and a Born tensor is that of the atom at its site's listed position, with a row for each direction of the field. An element's sites are numbered in the structure's order.", "The listed frequencies are harmonic, at Γ and transverse, with each degenerate set given once. Stability away from Γ wasn't calculated.", "The static permittivity is for a cell that keeps its shape, so it leaves out any part from a piezoelectric strain.", "The remaining notes are on the crystal's structure and ground state.", "The gap in r²SCAN is typically 20 to 30% too narrow, by our tests."], "values": {"static_permittivity": 13.3, "electronic_permittivity": 5.51, "ionic_permittivity": 7.78, "refractive_index": 2.35, "principal_refractive_indices": [2.27, 2.385, 2.385], "birefringence": 0.115, "reflectance_below_the_gap": 0.162, "electronic_polarisability_Å3_per_formula_unit": 46.0, "static_permittivity_tensor": [[14.2, 0, 0], [0, 14.2, 0], [0, 0, 11.4]], "electronic_permittivity_tensor": [[5.69, 0, 0], [0, 5.69, 0], [0, 0, 5.15]], "born_charges_e": [{"site": "Ca", "mean": 2.54, "tensor": [[2.48, 0, 0], [0, 2.48, 0], [0, 0, 2.66]]}, {"site": "Mg", "mean": 2.24, "tensor": [[1.88, 0, 0], [0, 1.88, 0], [0, 0, 2.96]]}, {"site": "Sc1", "mean": 3.38, "tensor": [[3.31, 0, 0], [0, 3.31, 0], [0, 0, 3.54]]}, {"site": "Sc2", "mean": 3.61, "tensor": [[4.3, -0.46, -0.52], [-0.46, 3.76, 0.3], [-0.29, 0.17, 2.76]]}, {"site": "S1", "mean": -2.27, "tensor": [[-2.3, 0, 0], [0, -2.3, 0], [0, 0, -2.2]]}, {"site": "S2", "mean": -2.58, "tensor": [[-2.22, 0, 0], [0, -2.22, 0], [0, 0, -3.3]]}, {"site": "S3", "mean": -2.48, "tensor": [[-2.91, 0.32, 0.57], [0.32, -2.53, -0.33], [0.6, -0.34, -2.0]]}, {"site": "S4", "mean": -2.24, "tensor": [[-2.26, -0.18, 0.34], [-0.18, -2.46, -0.2], [0.33, -0.19, -1.99]]}], "infrared_active_frequencies_cm-1": [92, 107, 109, 128, 143, 150, 168, 192, 214, 220, 229, 257, 260, 276, 285, 287, 298, 303, 316, 344, 353, 364, 376], "permittivity_that_each_adds": [0.0, 0.34, 0.09, 0.32, 0.21, 0.08, 0.18, 0.02, 3.03, 0.51, 0.01, 0.0, 0.31, 0.17, 0.01, 0.05, 0.6, 0.63, 0.98, 0.01, 0.14, 0.09, 0.01], "other_optical_frequencies_cm-1": [92, 180, 236], "highest_polar_longitudinal_frequency_cm-1": 412}, "structure": {"cell": {"a": 7.682, "c": 18.828}, "sites": [["Ca", "3a", 0, 0, 0], ["Mg", "3a", 0, 0, 0.3754], ["Sc", "3a", 0, 0, 0.7551], ["Sc", "9b", 0.1626, 0.8374, 0.2122], ["S", "3a", 0, 0, 0.1402], ["S", "3a", 0, 0, 0.6215], ["S", "9b", 0.1572, 0.8428, 0.464], ["S", "9b", 0.1854, 0.8146, 0.955]], "relaxed_in": "r²SCAN", "starting_structure": "a calculated one from the Alexandria database"}, "ground_state": {"method": "r²SCAN", "program": "dft", "energy_above_hull_meV_per_atom": 112, "magnetic_order": "none"}, "notes_on_the_results": {"notes": ["Of the 7.78 that the ions add to the mean permittivity, 3.03 comes from the vibration at 214 cm⁻¹ (kinetic energy 57% S and 39% Sc), 0.98 from that at 316 cm⁻¹ (50% S and 45% Sc) and 0.63 from that at 303 cm⁻¹ (58% S and 40% Sc). The lowest vibration that adds 0.1 or more is at 107 cm⁻¹ (47% S, 30% Ca, 13% Sc and 11% Mg), and adds 0.34. The polar vibrations' mean frequency, weighted by what each adds and taken over inverse squares, is 204 cm⁻¹.", "The lowest optical vibration's kinetic energy is 63% Sc and 37% S, and the highest one's 83% S and 13% Sc."]}, "run_times": {"this_property": ["r²SCAN DFPT Γ-point phonons, permittivity and Born charges with their ground state (14 atoms, 4×4×4 k-mesh, further k-points of its own for the field's response): 48 s on 16 vCPUs (Intel Xeon)."]}}